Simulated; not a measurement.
{"formula": "VFe4Rh", "space_group": "F-43m", "property": "magnetic ground state among collinear orders", "method": {"name": "r²SCAN", "program": "dft", "known_error": "On metals of V to Ni other than oxides and halides in our tests, it told rightly whether a magnet has a net moment or is an antiferromagnet in 82 of 96, made strong magnets' net moments 14% too large on average, and gave moments to 13 of 22 that have no magnetic order. Its competing phases and elements may have used any of our builds. Put on one zero, their energies agreed within 0.13 meV per atom in nine of ten, but about one magnetic run in fifty ended in another state."}, "notes": ["The moments are spins alone, and a site's is that within a sphere whose radius is about 0.4 of its atom's shortest bond.", "Moments that are too large can reverse the polarisation's sign, as they do in iron.", "r²SCAN puts the magnetic metals Cr, Fe and Co too low in energy beside many of their compounds, so one that has been made can seem unstable, most of all where that element is among its competing phases.", "In our tests r²SCAN made most magnetic metals' net moments too large, a few by over half. A weak moment can be several times too large, and even a large one may not be real."], "caution": "Some of these results are doubtful; see the notes after them.", "values": {"magnetic_order": "ferrimagnetic", "kind_of_order_is_decided_in_this_method": true, "net_moment_μB_per_formula_unit": 8.75, "magnetisation_T": 1.34, "site_moments_μB": {"V": -2.17, "Fe": 2.72, "Rh": 0.73}, "spin_polarisation_at_fermi_level_percent": -75, "list_of_orders": [{"order": "the ground state's order (spins opposed in none of the Fe–Fe pairs at 2.38 Å and all of the Fe–V pairs at 2.79 Å)", "energy_meV_per_magnetic_atom": 0}, {"order": "spins opposed in 1/4 of the Fe–Fe pairs at 2.38 Å and 3/4 of the Fe–V pairs at 2.79 Å (1.5 μB on V)", "energy_meV_per_magnetic_atom": 155}, {"order": "spins opposed in 1/3 of the Fe–Fe pairs at 2.38 Å and half of the Fe–V pairs at 2.79 Å (1.6 μB on V)", "energy_meV_per_magnetic_atom": 204}]}, "structure": {"cell": {"a": 6.725}, "sites": [["V", "4a", 0, 0, 0], ["Fe", "16e", 0.6251, 0.6251, 0.6251], ["Rh", "4c", 0.25, 0.25, 0.25]], "relaxed_in": "r²SCAN", "starting_structure": "a calculated one from the Alexandria database"}, "ground_state": {"method": "r²SCAN", "program": "dft", "energy_above_hull_meV_per_atom": 131}, "notes_on_the_results": {"notes": ["By their coarse meshes of k-points, the list's energies can be several meV off.", "The polarisation is averaged over about 0.1 eV, and is negative since it favours the minority spin.", "Spins are parallel out to 2.38 Å, and opposed in all of the Fe–V pairs at 2.79 Å.", "This is the lowest state found from 12 collinear starts. The list's distances and energies, per V or Fe atom, are from rougher runs with fewer k-points, on the structure relaxed from parallel spins. Some spins of a parallel start turned over by themselves, so there is no relaxed parallel state to compare with. The list leaves out further states, from +234 up.", "The ground state leaves out spin–orbit coupling, which is strong on Rh, and can change or remove the moments, and with them the order and any gap."]}}